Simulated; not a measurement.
{"formula": "KAgSn2Cl6", "space_group": "P1", "property": "Bader charges", "method": {"name": "r²SCAN+rVV10, with Bader's analysis of the density", "program": "our DFT code", "known_error": "In our tests on over 100 crystals, our DFT code's and VASP's mean charges of an element differed by 0.01 e in the median, and by about 0.3 e at most, in perchlorates, where our DFT code's match a calculation with all the electrons."}, "notes": ["A Bader charge is not an oxidation state: in a salt it's usually smaller, and in an alloy it also counts how the atoms share the space.", "Our own script averages the atoms' charges, and gives any maximum of the density on a bond between two like atoms of a non-metal or metalloid to those atoms.", "The values leave out spin–orbit coupling.", "The remaining notes are on the crystal's structure and ground state.", "r²SCAN+rVV10 puts Cu's and Ag's filled d levels too high, so such a compound's gap is typically 1 to 2 eV too narrow, and can close."], "caution": "The crystal's structure or ground state is in some doubt; see the notes after the results.", "structure": {"cell": {"a": 6.336, "b": 8.142, "c": 6.573, "alpha": 91.6, "beta": 109.6, "gamma": 117.46}, "sites": [["K", "1a", 0, 0, 0], ["Ag", "1a", 0.0768, 0.5093, 0.5968], ["Sn", "1a", 0.4852, 0.2328, 0.6686], ["Sn", "1a", 0.4738, 0.702, 0.2488], ["Cl", "1a", 0.1861, 0.786, 0.3762], ["Cl", "1a", 0.4057, 0.8831, 0.9488], ["Cl", "1a", 0.5785, 0.575, 0.7708], ["Cl", "1a", 0.5709, 0.3189, 0.3217], ["Cl", "1a", 1.0578, 0.4049, 0.9869], ["Cl", "1a", 0.9989, 0.1332, 0.4912]], "relaxed_in": "r²SCAN+rVV10", "starting_structure": "a calculated one from the Alexandria database"}, "values": {"mean_charges_e": {"K": 0.87, "Ag": 0.62, "Sn": 1.29, "Cl": -0.68}, "mean_basin_volumes_Å3": {"K": 21.5, "Ag": 20.5, "Sn": 25.4, "Cl": 30.6}}, "ground_state": {"method": "r²SCAN+rVV10", "program": "our DFT code", "energy_above_hull_meV_per_atom": 55, "magnetic_order": "none"}, "notes_on_the_results": {"notes": ["The remaining notes are on the crystal's structure and ground state.", "The crystal's relaxation moved far from the starting structure."]}, "run_times": {"this_property": ["Our DFT code, r²SCAN+rVV10 single point with Bader charges (10 atoms, 144 k-points): 23 s on 16 vCPUs (Intel Xeon)."]}}